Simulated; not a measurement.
{"formula": "Cu2ZnSiS4", "space_group": "I-42m", "property": "Seebeck coefficient against doping and temperature", "of": {"carriers": "holes"}, "method": {"name": "Boltzmann equation at a constant relaxation time, on HSE06's bands with spin–orbit coupling, as our own script fitted them to its levels and r²SCAN's", "program": "The DFT code and BoltzTraP2 26.3.1", "known_error": "In our only tests with gaps over 1 eV in r²SCAN, on three oxides and TiCoSb, whose gaps reach 2.2 eV, it fell short of all 14 measured coefficients, typically by a third."}, "notes": ["BoltzTraP2 interpolated the bands from 139 k-points that symmetry leaves distinct, and misses further points near the edges by about 1 meV.", "Each mass is that of one parabolic band with as many holes and the same conductivity or Seebeck coefficient.", "The values without an axis are for grains of all orientations side by side.", "While one sign of carrier conducts, the coefficient depends on how the relaxation time changes with energy, and not on its length. The second set of values has scattering in proportion to the density of states, which in doped crystals missed measurements by more, nearly always falling short, and sometimes had the wrong sign.", "Doping only moves the Fermi level in the static crystal's bands, which is crude at 10²¹ per cm³. Phonon drag and polarons are left out, and whether the crystal can be so doped or so heated isn't calculated.", "The remaining notes are on the crystal's structure and ground state.", "r²SCAN puts Cu's and Ag's filled d levels too high, so such a compound's gap is typically 0.6 to 1.1 eV too narrow, and can close."], "structure": {"cell": {"a": 5.225, "c": 10.486}, "sites": [["Cu", "4d", 0, 0.5, 0.25], ["Zn", "2a", 0, 0, 0], ["Si", "2b", 0, 0, 0.5], ["S", "8i", 0.2333, 0.2333, 0.3772]], "relaxed_in": "r²SCAN", "starting_structure": "a calculated one from the Alexandria database"}, "values": {"net_doping_per_cm3": [1e+18, 1e+19, 1e+20, 1e+21], "seebeck_coefficient_microvolt_per_K": {"300 K": [553, 356, 175, 80], "600 K": [678, 481, 290, 146], "900 K": [758, 560, 366, 193]}, "seebeck_coefficient_with_scattering_by_density_of_states_microvolt_per_K": {"300 K": [470, 278, 114, 4], "600 K": [580, 383, 193, 47], "900 K": [651, 453, 259, 95]}, "seebeck_coefficient_by_axis_microvolt_per_K": {"a": {"300 K": [558, 362, 180, 87], "600 K": [689, 491, 301, 156], "900 K": [769, 571, 376, 201]}, "c": {"300 K": [543, 347, 166, 63], "600 K": [657, 460, 269, 124], "900 K": [734, 536, 341, 172]}}, "conductivity_over_relaxation_time_1e18_per_ohm_m_s": {"300 K": [0.031, 0.31, 3.0, 24], "600 K": [0.027, 0.27, 2.6, 22], "900 K": [0.023, 0.23, 2.2, 20]}, "conductivity_over_relaxation_time_by_axis_1e18_per_ohm_m_s": {"a": {"300 K": [0.029, 0.29, 2.9, 25], "600 K": [0.027, 0.27, 2.6, 24], "900 K": [0.024, 0.24, 2.3, 22]}, "c": {"300 K": [0.035, 0.35, 3.3, 22], "600 K": [0.027, 0.27, 2.5, 19], "900 K": [0.02, 0.2, 2.0, 16]}}, "fermi_level_below_the_valence_band_top_eV": {"300 K": [-0.09, -0.03, 0.04, 0.18], "600 K": [-0.26, -0.14, -0.01, 0.15], "900 K": [-0.46, -0.28, -0.1, 0.11]}, "conductivity_mass_in_electron_masses": {"300 K": [0.91, 0.91, 0.94, 1.2], "600 K": [1.1, 1.1, 1.1, 1.3], "900 K": [1.2, 1.3, 1.3, 1.4]}, "seebeck_mass_in_electron_masses": {"300 K": [1.6, 1.6, 1.7, 2.8], "600 K": [2.1, 2.1, 2.2, 2.9], "900 K": [2.6, 2.6, 2.7, 3.0]}, "highest_power_factor_over_relaxation_time_1e10_W_per_m_K2_s": {"300 K": 15, "600 K": 48, "900 K": 75}, "doping_at_that_power_factor_per_cm3": {"300 K": 1e+21, "600 K": 1e+21, "900 K": 1e+21}, "seebeck_coefficient_at_that_power_factor_microvolt_per_K": {"300 K": 80, "600 K": 146, "900 K": 193}, "with_a_coefficient_of_at_least_100_microvolt_per_K": {"highest_power_factor_over_relaxation_time_1e10_W_per_m_K2_s": {"300 K": 11}, "doping_at_that_power_factor_per_cm3": {"300 K": 4e+20}, "seebeck_coefficient_at_that_power_factor_microvolt_per_K": {"300 K": 101}}, "gap_of_these_bands_eV": 2.54}, "ground_state": {"method": "r²SCAN", "program": "dft", "energy_above_hull_meV_per_atom": 0, "magnetic_order": "none"}, "notes_on_the_results": {"notes": ["The bands are r²SCAN's, corrected by a fit to HSE06's own levels at 54 k-points. Near the edges the fit misses a point that is left out of it by about 2 meV, on average.", "The bands have a gap of 2.54 eV, against a gap of 1.63 eV in r²SCAN with spin–orbit coupling.", "Within 0.3 eV of their top, the valence bands have maxima at Γ (one valley), at Γ (one valley, 0.02 eV lower) and at the zone-boundary point k = (0.5, 0.5, 0) (2 valleys, 0.19 eV lower). Here k is in the reciprocal axes of the conventional cell. Valleys with a barrier of under 15 meV between them count as one.", "The highest power factor is sought among the dopings of 10¹⁷ to 10²¹ per cm³ that give the coefficient the carriers' own sign, and leave the Fermi level within 0.5 eV of the gap. At 300, 600 and 900 K it is still rising at one of those limits. At 300 K its coefficient is under 100 μV/K in size, so the carriers' own conduction of heat would leave a poor thermoelectric."]}, "run_times": {"this_property": ["r²SCAN+SOC single point with band energies, 3 runs (8 atoms, 75 k-points): from 11 s (bands at 30 k-points) to 16 s (bands at 101 k-points) on 16 vCPUs (AMD EPYC), summing to 40 s.", "r²SCAN+SOC single point with band energies, 3 runs (8 atoms, 75 k-points): from 12 s (bands at 5 k-points) to 18 s (bands at 8 k-points) on 4 vCPUs (AMD EPYC), summing to 47 s.", "Gaussian-process model of a hybrid's correction to the bands, 3 runs: 1 to 2 s each on 4 vCPUs (AMD EPYC), summing to 5 s.", "HSE06+SOC single point with band energies, 2 runs (8 atoms, 32 k-points, light settings): 82 s (bands at 20 k-points) and 1.8 min (bands at 26 k-points) on 16 vCPUs (AMD EPYC).", "BoltzTraP2, band interpolation and Boltzmann transport (8 atoms, 14 bands, 139 irreducible k-points): 8 s on 4 vCPUs (AMD EPYC).", "BoltzTraP2, band interpolation and search for valleys (8 atoms, 14 bands, 139 irreducible k-points): 3 s on 4 vCPUs (AMD EPYC).", "Together these used 65 vCPU-minutes."]}}